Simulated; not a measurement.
{"formula": "V2CrPd8", "space_group": "C2/m", "property": "plasma frequency and Fermi velocity", "method": {"name": "r²SCAN", "program": "The DFT code and BoltzTraP2 26.3.1", "known_error": "In our tests on 28 metals, its plasma frequencies missed the measured ones by 13% in the median and were mostly too high, most of all in the magnets Fe and FeSn, at 1.7 and 2.6 times the measured."}, "notes": ["The sums over the Fermi surface are at 300 K, without spin–orbit coupling. The plasma frequency is Drude's, unscreened. All electrons are taken to have one mean free path λ, which isn't calculated. Correlations that make electrons heavier are left out.", "These are the figures of the magnetic order that is given, and can change much with that order.", "The remaining notes are on the crystal's structure and ground state.", "r²SCAN puts the magnetic metals Cr, Fe and Co too low in energy beside many of their compounds, so one that has been made can seem unstable, most of all where that element is among its competing phases.", "r²SCAN can give a metal moments that are too large, or that the real one lacks, and can choose the wrong order."], "caution": "Some of these results are doubtful; see the notes after them.", "structure": {"cell": {"a": 13.849, "b": 3.936, "c": 6.169, "beta": 106.55}, "sites": [["V", "4i", 0.2754, 0, 0.3532], ["Cr", "2a", 0, 0, 0], ["Pd", "4i", 0.0985, 0, 0.4575], ["Pd", "4i", 0.1808, 0, 0.9169], ["Pd", "4i", 0.3562, 0, 0.8007], ["Pd", "4i", 0.4543, 0, 0.2705]], "relaxed_in": "r²SCAN", "starting_structure": "a calculated one from the Alexandria database"}, "values": {"plasma_frequency_eV": 2.64, "rms_fermi_velocity_1e5_m_per_s": 2.5, "resistivity_times_mean_free_path_1e-16_ohm_m2": 20.2, "lowest_plasma_frequency_eV": 2.29, "highest_plasma_frequency_eV": 2.81, "resistivity_times_mean_free_path_along_best_axis_1e-16_ohm_m2": 18.0, "resistivity_times_mean_free_path_along_worst_axis_1e-16_ohm_m2": 25.3, "spin_polarisation_of_current_percent": 20}, "ground_state": {"method": "r²SCAN", "program": "dft", "energy_above_hull_meV_per_atom": 19, "magnetic_order": "ferrimagnetic", "kind_of_order_is_decided_in_this_method": false}, "notes_on_the_results": {"notes": ["The plasma frequency is 2.81 eV along b, 2.78 at 7° from the normal to the ab plane and 2.29 at 7° from a, with a root mean square of 2.64.", "The resistivity times λ is 18.0 × 10⁻¹⁶ Ω m² along b, 18.6 at 3° from the normal to the ab plane and 25.3 at 3° from a, with a harmonic mean of 20.2.", "The mean plasma frequency is 2.05 eV for the majority spin and 1.66 eV for the minority spin, which add in squares. In these sums the two spins have 0.25 and 0.38 states per eV and atom, with root-mean-square velocities of 3.06 and 2.03 × 10⁵ m/s. With one relaxation time, the current's spin polarisation is 20%, in favour of the majority spin.", "A check of the slopes at some points suggests that the interpolation makes the plasma frequency about 3% too low."]}, "run_times": {"this_property": ["r²SCAN single point with band energies, 33 runs (11 atoms, 640 k-points, spin-polarised): from 27 s (bands at 452 k-points) to 89 s (bands at 320 k-points) on 16 vCPUs, summing to 30 min.", "BoltzTraP2, band interpolation and Boltzmann transport, 4 runs (11 atoms): from 4 s (14 bands, 128 irreducible k-points) to 38 s (15 bands, 2,799 irreducible k-points) on 4 vCPUs (AMD EPYC), summing to 52 s.", "BoltzTraP2, band interpolation and Boltzmann transport (11 atoms, 15 bands, 7,676 irreducible k-points): 2.9 min on 32 vCPUs (Intel Xeon).", "Together these used 9.7 vCPU-hours."]}}